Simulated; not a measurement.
{"formula": "Na2TlYBr6", "space_group": "R3", "property": "spin–orbit splittings at the band edges", "method": {"name": "r²SCAN with spin–orbit coupling", "program": "dft", "known_error": "In our tests on 11 semiconductors with no atom heavier than tellurium, r²SCAN's split-off energies were typically 5% under the measured ones (in Carrier and Wei, arXiv:cond-mat/0403409), while its gaps are usually too narrow, and its spin splittings have had only one test against measurement (Sakano et al., arXiv:1205.3005)."}, "notes": ["The bands, and so the gap, were made self-consistent with spin–orbit coupling, with no atom moved.", "Coordinates of k are in the reciprocal axes of the conventional cell.", "The remaining notes are on the crystal's structure and ground state.", "The gap of a halide in r²SCAN+rVV10 is typically 25 to 35% too narrow, by our tests.", "With spin–orbit coupling a gap in r²SCAN+rVV10 is usually too narrow, so it needn't be nearer the real one than the gap without."], "values": {"r²SCAN_gap_without_the_coupling_eV": 4.2, "r²SCAN_gap_with_the_coupling_eV": 3.89, "valence_top_at": "near k = (0.04, 0.04, 1.25)", "conduction_bottom_at": "near k = (0.39, 0.15, 0.68)", "valence_spin_splitting_meV": 10, "valence_spin_splitting_coefficient_α_eV_Å": 0.09, "conduction_spin_splitting_meV": 160, "conduction_spin_splitting_coefficient_α_eV_Å": 0.64}, "structure": {"cell": {"a": 7.424, "c": 20.285}, "sites": [["Na", "3a", 0, 0, 0], ["Na", "3a", 0, 0, 0.4826], ["Tl", "3a", 0, 0, 0.1951], ["Y", "3a", 0, 0, 0.6744], ["Br", "9b", 0.0062, 0.3237, 0.7468], ["Br", "9b", 0.0171, 0.6106, 0.2528]], "relaxed_in": "r²SCAN+rVV10", "starting_structure": "a calculated one from the Alexandria database"}, "ground_state": {"method": "r²SCAN+rVV10", "program": "dft", "energy_above_hull_meV_per_atom": 33, "magnetic_order": "none"}, "notes_on_the_results": {"notes": ["Without the coupling, neither edge is a threefold level that lies clear of the other bands, so no split-off energy is given.", "Spins at the valence edge: the band's two branches lie 10 meV apart. The edge lies 0.105 Å⁻¹ from the zone-boundary point k = (0, 0, 1.5), where time reversal makes them meet, and 2.9 meV higher than the band there. Near that point they part by 2αk, with a linear coefficient α of 0.09 eV Å across [0 0 1] and next to nothing along it. The spins circle round the point at right angles to k, in Rashba's pattern. Their component along any one axis makes up at most 49% of their squared length, with each direction of k weighted by its splitting squared. Rashba's pattern makes up 91% of the spins' squared length, with the same weights.", "Spins at the conduction edge: the band's two branches lie 163 meV apart. The edge lies 0.141 Å⁻¹ from the zone-boundary point k = (0.5, 0, 0.5), where time reversal makes them meet, and 48 meV lower than the band there. Near that point they part by 2αk, with a linear coefficient α of 0.64 eV Å roughly along [2 −3 −1], 0.38 roughly along [3 3 −1], and next to nothing at right angles to both. The spins mix Rashba's pattern with a radial one. Their component along any one axis makes up at most 90% of their squared length, with each direction of k weighted by its splitting squared. The points that are equivalent to it, or nearly, have other axes, and over them all the share is 47%. Rashba's pattern makes up 26% of the spins' squared length, with the same weights."]}, "run_times": {"this_property": ["r²SCAN single point, 2 runs (10 atoms): 7 s (3×3×3 k-mesh) and 15 s (5×5×5 k-mesh) on 4 vCPUs (Intel Xeon).", "r²SCAN single point with band energies, 3 runs (10 atoms, 3×3×3 k-mesh): from 9 s (bands at 15 k-points) to 32 s (bands at 64 k-points) on 4 vCPUs (Intel Xeon), summing to 73 s.", "r²SCAN+SOC single point with band energies (10 atoms, 3×3×3 k-mesh, with a search for the band edges over many further k-points): 24 s on 16 vCPUs (Intel Xeon).", "Together these used 13 vCPU-minutes."]}}